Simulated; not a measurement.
{"formula": "CaHfTi2O7", "space_group": "P-1", "property": "point defect", "of": {"defect": "Nb on Ti's site", "site": ["Ti", "2i", 0.1272, 0.8768, 0.2454]}, "method": {"name": "r²SCAN supercell at one k-point, searched from several starting structures in PBEsol, relaxed in VASP, given its energies by single points in our DFT code, corrected for its size, and set against HSE06's band edges", "program": "VASP 6.6.1 for the supercells' structures, with our DFT code for their energies, our DFT code for the band edges and the permittivity, and pydefect 0.10.1 for the correction", "known_error": "Twenty donors' levels were 0.15 eV from measured ones on average, but the seven deeper than 0.1 eV were 0.4 off and the worst 1.4; formation energies were 0.5 eV off for Schottky and Frenkel pairs, nearly all in halides, and a like calculation of neutral oxygen vacancies was 0.8 eV off. All those tests but the oxygen vacancies' had VASP's energies for the supercells, and not our DFT code's. The cells weren't relaxed again in our DFT code, which would usually change the energies only slightly. A capture's relaxation and emission peak are more sensitive to that."}, "notes": ["Where Nb has a partly filled d or f shell, its levels are less sure, since r²SCAN misplaces such a shell.", "The remaining notes are on the crystal's structure and ground state.", "In a wide-gap oxide of Ti, V, Nb, Ta, Mo or W, the gap in r²SCAN is typically 0 to 15% below the measured edge of absorption, by our tests."], "caution": "Some of these results are doubtful; see the notes after them.", "structure": {"cell": {"a": 7.188, "b": 7.216, "c": 11.335, "alpha": 81.03, "beta": 80.87, "gamma": 60.64}, "sites": [["Ca", "2i", 0.0002, 0.2451, 0.0095], ["Ca", "2i", 0.2527, 0.4995, 0.4998], ["Hf", "2i", 0.2544, 0.9989, 0.4756], ["Hf", "2i", 0.4993, 0.7551, 0.9739], ["Ti", "2i", 0.0838, 0.4774, 0.2531], ["Ti", "2i", 0.1272, 0.8768, 0.2454], ["Ti", "2i", 0.3589, 0.6341, 0.7475], ["Ti", "2i", 0.374, 0.1287, 0.7515], ["O", "2i", 0.0381, 0.882, 0.4178], ["O", "2i", 0.0666, 0.2226, 0.7858], ["O", "2i", 0.0775, 0.838, 0.7825], ["O", "2i", 0.1111, 0.3256, 0.4015], ["O", "2i", 0.1655, 0.3927, 0.1032], ["O", "2i", 0.2111, 0.8764, 0.0706], ["O", "2i", 0.2444, 0.4458, 0.7219], ["O", "2i", 0.2991, 0.5553, 0.2784], ["O", "2i", 0.3397, 0.9248, 0.2933], ["O", "2i", 0.3774, 0.1166, 0.5823], ["O", "2i", 0.3798, 0.705, 0.5734], ["O", "2i", 0.3808, 0.1247, 0.9207], ["O", "2i", 0.3841, 0.5344, 0.9163], ["O", "2i", 0.4438, 0.8353, 0.792]], "relaxed_in": "r²SCAN", "starting_structure": "a guess, made by putting other elements into another crystal's structure, and relaxing or resizing it with learned potentials"}, "values": {"host_band_gap_eV": 4.63, "stable_charges": [1, 0, -1], "transition_levels": [{"charges": "+1/0", "above_valence_band_eV": 3.92, "below_conduction_band_eV": 0.71, "kind": "electron localised at the defect"}, {"charges": "0/-1", "above_valence_band_eV": null, "below_conduction_band_eV": null}], "formation_energy_with_fermi_level_at_valence_band_top_eV": {"+1": -3.44, "0": 0.48, "-1": 4.67}, "formation_energy_with_fermi_level_in_mid_gap_eV": -1.12, "growth_for_these_energies": {"favours_the_defect": "most", "chemical_potentials_from_elements_at_0_K_eV": {"Nb": -0.86, "Ti": -2.35}, "in_equilibrium_with": ["solid HfO₂ from the Materials Project", "solid CaNb₂O₆ from the Materials Project", "solid CaNb₂O₄ from the Materials Project"]}, "unpaired_electrons": {"+1": 0, "0": 1, "-1": 0}, "capture_of_a_carrier": {"charge_before": 0, "captures": "hole", "zero_phonon_line_eV": 3.92, "relaxation_energy_eV": 0.73, "mean_phonon_energy_meV": 82, "huang_rhys_factor": 8.8, "classical_barrier_to_nonradiative_capture_eV": 3.52, "emission_peak_if_radiative_eV": 3.2, "emission_width_at_300_K_eV": 0.6}}, "ground_state": {"method": "r²SCAN", "program": "our DFT code", "energy_above_hull_meV_per_atom": 0, "magnetic_order": "none"}, "notes_on_the_results": {"notes": ["Charges from +1 to −1 were calculated, in a supercell of 132 atoms whose images lie 12.4 Å apart. There, at one mean-value k-point, away from Γ, VASP relaxed 13 defect structures with PBEsol, and then, with r²SCAN, the best at each charge that the defect held. A relaxation stops, often at its first step in the second functional, once it is predicted to gain under 4 meV more in the first or 8 meV in the second, and that gain is counted. One that runs out of steps may have up to 50 meV left. The size correction (after Kumagai and Oba) uses a static permittivity of 37 to 56 by axis. Of three sites it is on the one that is lowest at a charge of +1, by 0.10 and 0.13 eV in PBEsol. Its other charges were started only there, and on another site its levels may differ. Of the four sites that Ti has, only three were calculated.", "Aligned by the mean electrostatic potential, HSE06's valence-band top lies 0.68 eV below r²SCAN's, and its conduction-band bottom 0.56 eV above r²SCAN's, whose gap is 3.39 eV with the supercell's settings. These values leave out spin–orbit coupling, which hardly changes the ground state's gap. Unless it is said below, a deep level stays put while those edges move, so its depth changes by that edge's shift.", "The formation energies and levels are from single points in our DFT code with r²SCAN, at the same k-point, on the structures that VASP relaxed: the perfect cell's and the defect's at charges of +1, 0 and −1, and also as the trapped electron distorts it. The elements' energies are our DFT code's too, as the chemical potentials are. The structures, the spins, the orbitals that decide which states count and the relaxation that follows a capture are VASP's. So are r²SCAN's own gap and band edges above, and the energy by which the perfect crystal traps a carrier, which therefore compares only roughly with the energies here.", "At the level (+1/0) the electron is localised on a single Ti (one with 6 O neighbours). Its energy is taken from the orbital that it fills, in the distorted cell with that orbital empty, since r²SCAN would spread it out, and moves with the conduction-band bottom from r²SCAN to HSE06. The level (0/−1) isn't settled, since if the localised electron comes out too deep, it comes out too near the conduction band. The crossing (+1/−1) doesn't depend on that, and lies 4.05 eV above the valence-band top.", "At a charge of +1, it has 6 O at 1.90 to 2.06 Å, where Ti had 6 O at 1.86 to 2.03 Å. At a charge of −1, it has 6 O at 2.01 to 2.13 Å, where Ti had 6 O at 1.86 to 2.03 Å, and lies 0.3 Å off the site. At a charge of 0 the defect has the localised electron. 77% of its orbital is on one Ti. The Ti's 6 bonds to O, of 1.94 to 2.00 Å, lengthen by between 0.02 and 0.13 Å.", "At a charge of 0 the defect can capture a hole from the valence-band top, which frees 3.92 eV. The atoms then move, by 1.2 amu^½ Å in mass-weighted distance, and give 0.73 eV to phonons, so the emission peaks at 3.20 eV. Of that relaxation, 0.29 eV is the correction for the cell's size, mostly for the ions' polarisation beyond it. The motion and its forces are only those within the cell. By the forces that set off that motion, the phonons' mean energy is 82 meV, and so the Huang–Rhys factor is 8.8. That makes the band 0.58 eV wide at half its height in the cold, and 0.60 eV at 300 K. The two states' parabolas cross 3.5 eV up, which is the classical barrier to capture without light. Any error in HSE06's gap passes into these energies. Stiff modes rule the phonons' mean energy, so the Huang–Rhys factor is a lower bound. This isn't the light of a transition within Nb's own d or f shells, which wasn't calculated. The hole is taken from its band's edge, though by this method it first traps itself in this crystal, by 0.81 eV, which would lower the zero-phonon line by as much. In our tests in GaN, this method's emission peaks were 0.15 to 0.9 eV too low.", "By this method an electron also traps itself in the perfect crystal, by 0.59 eV, so no more than the rest of its depth binds it to the defect.", "These numbers aren't settled, and are only for information. Counted from the valence-band top, the runs put the level (0/−1) at 4.18 eV.", "O₂ is taken as no richer than at 1000 K and 1 bar, and all else is at 0 K. With the Fermi level less than 3.44 eV above the valence-band top its energy is below zero, so it would form until it had pushed the Fermi level back.", "The charge 0 is stable by only 0.13 eV, which is within this method's error, so it may not be stable at all. Each charge's spin was chosen at a k-point that splits degenerate levels, and in PBEsol unless another came close there, so a higher one may be the true one. Only the nearest neighbours are listed, so longer bonds may be left out. In such a compound of Ti, HSE06's gap may be too wide as well as too narrow, and the levels' depths err with it. The edges' error also passes into the formation energies of charged states, and of those with a shallow or localised carrier."]}, "run_times": {"this_property": ["Our DFT code, r²SCAN single point (44 atoms, 24 k-points): 7 s on 16 vCPUs (AMD EPYC).", "Our DFT code, HSE06 single point with band energies (44 atoms, 12 k-points, bands at 5 k-points): 4.2 min on 16 vCPUs (AMD EPYC).", "Our DFT code, r²SCAN single point with band energies (44 atoms, 48 k-points, bands at 4 k-points): 13 s on 16 vCPUs (AMD EPYC).", "Our DFT code, r²SCAN DFPT Γ-point phonons, permittivity and Born charges with their ground state (44 atoms, 24 k-points, further k-points of its own for the field's response): 12 min on 16 vCPUs (Intel Xeon).", "pydefect, finite-size charge corrections, 21 runs: 2 to 4 s each on 4 vCPUs, summing to 56 s.", "Our DFT code, r²SCAN single point, 5 runs (132 atoms, 1 k-point): from 80 s to 3.1 min (charged cell) on 4 vCPUs (Intel Xeon), summing to 13 min.", "Our DFT code, r²SCAN single point with band energies (44 atoms, 48 k-points, bands at 13 k-points): 6.5 min on 4 vCPUs (Intel Xeon).", "Its runs, timed or not, include those on the perfect crystal, and any on an element, but not those behind its hull of competing phases."]}}